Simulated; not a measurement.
{"formula": "GaAlSb2", "space_group": "P-4m2", "property": "a dopant's or impurity's charge states, levels and formation energy", "of": {"defect": "Mg on Ga's site"}, "series": ["Guests on Ga's site in GaAlSb2 (P-4m2)", "Mg on Ga's site in different crystals"], "results": {"r²SCAN+rVV10": {"method": {"name": "r²SCAN+rVV10 supercell at one k-point, searched from several starting structures in PBEsol, corrected for its size, and set against HSE06's band edges, with the energies of the states that are stable or nearly so from a larger supercell of 96 atoms at four k-points", "program": "VASP 6.6.1 for the supercells and the alignment of the band edges, and our DFT code for the host's permittivities, gap in HSE06 and competing phases, with our own scripts for the search, the relaxations and the size correction", "known_error": "As it's run here, 23 levels of single acceptors were 0.20 eV from measured ones on average, or 48% of their mean depth, and mostly too deep. It gave no value for 1 more, which may be the harder ones. The tests of the method as it's run here weren't blind: the calculation, and our rules for which values count, were refined after results on those cases had been seen, though nothing was fitted to them. With earlier builds and no larger supercell, a blind test missed our pass mark on 15 acceptors, whose depths were 0.20 eV from measured ones on average (75% of the mean depth), and mostly too large. Formation energies were checked only for 8 interstitial 3d metals in Si, and were 0.43 eV (16%) from measured ones on average, and mostly too low.", "formation_energies": "They are VASP's, all raised by 0.01 eV, which is our DFT code's difference from it on single points at a charge of −1, each with its own elements. That is because VASP's PAW files here are lighter."}, "values": {"host_band_gap_in_HSE06_eV": 1.09, "stable_charges": [0, -1], "transition_levels": [{"charges": "0/-1", "rests_on": "a hydrogen-like model with r²SCAN's band mass", "above_valence_band_eV": 0.02, "below_conduction_band_eV": 1.07, "kind": "shallow acceptor"}], "formation_energy_with_fermi_level_at_valence_band_top_eV": {"0": 0.91, "-1": 0.94}, "formation_energy_with_fermi_level_in_mid_gap_eV": 0.39, "growth_for_these_energies": {"favours_the_defect": "most", "chemical_potentials_from_elements_at_0_K_eV": {"Mg": -0.82, "Ga": -0.41}, "in_equilibrium_with": ["elemental Sb", "solid GaSb from the Materials Project", "solid Mg₃Sb₂ from the Materials Project"]}}, "bader_charges": {"method": "Bader's partition of r²SCAN+rVV10's density in our DFT code, on VASP's structures and spins, in units of e. They are usually much smaller than formal charges.", "by_the_cell's_charge": {"−1": {"guest": 1.54, "atom_that_it_replaces": 0.4, "nearest_neighbours": [{"element": "Sb", "count": 4, "mean_charge": -1.53, "in_the_perfect_crystal": -1.12}]}}}, "second_code": {"method": "Our DFT code repeated the stable states in r²SCAN+rVV10 as single points on VASP's structures and spins, with its own PAW files and its own energies of the elements. It then searched each for a lower electronic state, with the spin free and the atoms held. The structures, the band edges, any change in a larger supercell and any hydrogen-like estimate are taken from the first calculation, so those aren't checked.", "formation_energy_from_the_elements_in_mid_gap": {"VASP_eV": -0.02, "dft_eV": -0.02}, "search_by_charge": {"−1": "It found no state more than 0.05 eV lower."}}}, "HSE06": {"method": {"name": "HSE06 supercell at one k-point, with the atoms relaxed from where r²SCAN+rVV10 left them after a search in PBEsol, and corrected for its size, with r²SCAN+rVV10's changes of energy in a larger supercell of 96 atoms at four k-points", "program": "Our DFT code, after the semilocal runs in VASP 6.6.1, with our own scripts for the search, the relaxations and the size correction", "known_error": "As it's run here, 22 levels of single acceptors were 0.12 eV from measured ones on average, or 29% of their mean depth. It gave no value for 2 more, which may be the harder ones. The tests of the method as it's run here weren't blind: the calculation, and our rules for which values count, were refined after results on those cases had been seen, though nothing was fitted to them."}, "values": {"host_band_gap_eV": 1.09, "stable_charges": [0, -1], "transition_levels": [{"charges": "0/-1", "rests_on": "a hydrogen-like model with r²SCAN's band mass", "above_valence_band_eV": 0.02, "below_conduction_band_eV": 1.07, "kind": "shallow acceptor"}]}}, "DD-RSH-CAM": {"method": {"name": "DD-RSH-CAM supercell at one k-point, with the atoms relaxed from where r²SCAN+rVV10 left them after a search in PBEsol, and corrected for its size, with r²SCAN+rVV10's changes of energy in a larger supercell of 96 atoms at four k-points", "program": "Our DFT code, after the semilocal runs in VASP 6.6.1, with our own scripts for the search, the relaxations and the size correction", "known_error": "As it's run here, 20 levels of single acceptors were 0.53 eV from measured ones on average, or 122% of their mean depth, and mostly too deep. We count that as a miss. It gave no value for 4 more, which may be the harder ones. The tests of the method as it's run here weren't blind: the calculation, and our rules for which values count, were refined after results on those cases had been seen, though nothing was fitted to them."}, "values": {"host_band_gap_eV": 1.16, "stable_charges": [0, -1], "transition_levels": [{"charges": "0/-1", "rests_on": "a hydrogen-like model with r²SCAN's band mass", "above_valence_band_eV": 0.02, "below_conduction_band_eV": 1.14, "kind": "shallow acceptor"}]}}}, "agreement": "The functionals r²SCAN+rVV10, HSE06 and DD-RSH-CAM agree that this defect can turn negative (an acceptor level), and that it is stable at a charge of 0 and −1. A level counts here however deep it is, and needn't dope the crystal. The one level that can be compared is (0/−1): r²SCAN+rVV10, HSE06 and DD-RSH-CAM make it shallow by the same hydrogen-like model, and differ by under 1% of the gap. These results aren't independent: the hybrids start from r²SCAN+rVV10's structures and spins, or from each other's, and try no other charge, and r²SCAN+rVV10 takes HSE06's band edges.", "formation_energy_from_the_elements_in_mid_gap": {"about": "The guest comes from its element at 0 K, and any atom that it replaces returns to its own, so no compound limits their chemical potentials. The Fermi level is in the middle of HSE06's gap, and each method has its own lowest charge there. The elements have r²SCAN's structures and magnetic orders in each method, but for weak moments and moves worth under 0.05 eV, and any change that r²SCAN found in a larger supercell is added in each. Unless it's noted otherwise, the r²SCAN and rev-vdW-DF2 values are VASP's, shifted by our DFT code's difference from it on single points in r²SCAN. The HSE06 value comes from the same code and supercells as its levels, with no dispersion forces. The rev-vdW-DF2 value comes from single points in VASP on r²SCAN's structures and spins, at each charge within 0.5 eV of the lowest in r²SCAN. HSE06's and rev-vdW-DF2's formation energies haven't been checked against measurements.", "r²SCAN+rVV10": {"program": "VASP, shifted towards our DFT code", "charge": -1, "energy_eV": -0.02}, "HSE06": {"program": "our DFT code", "charge": -1, "energy_eV": 0.06, "by_charge_with_fermi_level_at_valence_band_top_eV": {"−1": 0.6}}, "rev-vdW-DF2": {"program": "VASP, shifted towards our DFT code", "charge": -1, "energy_eV": 0.02}, "agreement": {"on_the_sign": "too near zero to tell", "spread_eV": 0.08}}, "explaining_quantities": {"about": "These are for the first supercell, and the charges that came out stable, except those whose energy is only an estimate. Each functional relaxes from the last one's structure, and stops once it's predicted to gain under 8 meV more (16 in r²SCAN, after its first step), so distances may be a few hundredths of an Å off its own minimum, or still the last one's. One k-point can split bonds that should be equal, by as much as 6% for a soft centre in a narrow gap, and so a splitting of that size doesn't show a real distortion. A guest's move off its site may be false too. Orbitals are Kohn–Sham ones at the supercell's one k-point, which misses the band edges, and count from that functional's own valence-band top with no correction for the cell's charge, so they aren't transition levels. The nearest atoms needn't all be bonded.", "host_band_edges_on_r²SCAN+rVV10's_structure_with_the_mean_potentials_aligned": {"r²SCAN+rVV10": {"valence_band_top_eV": 0.0, "conduction_band_bottom_eV": 0.73}, "HSE06": {"valence_band_top_eV": -0.23, "conduction_band_bottom_eV": 0.86}}, "host_static_permittivity_in_r²SCAN_principal_values": [13.6, 13.6, 13.6], "r²SCAN+rVV10": {"moments_and_shares": "within VASP's atomic spheres", "nearest_atoms_of_the_replaced_atom_Å": {"Sb": [2.65, 2.65, 2.65, 2.65]}, "by_charge": {"-1": {"no_atom_moved_in_this_functional": true, "nearest_atoms_Å": {"Sb": [2.74, 2.74, 2.74, 2.74]}, "guest_off_its_site_Å": 0.01, "largest_move_of_a_host_atom_Å": 0.1, "the_cell's_moment_μB": 0, "highest_filled_orbital": {"eV": -0.07, "percent_on_the_guest": 1}, "lowest_empty_orbital": {"eV": 1.51, "percent_on_the_guest": 0}}}}, "HSE06": {"moments_and_shares": "Hirshfeld's and Voronoi's, in our DFT code", "nearest_atoms_of_the_replaced_atom_Å": {"Sb": [2.65, 2.65, 2.66, 2.66]}, "by_charge": {"-1": {"no_atom_moved_in_this_functional": true, "nearest_atoms_Å": {"Sb": [2.74, 2.74, 2.74, 2.75]}, "guest_off_its_site_Å": 0.01, "largest_move_of_a_host_atom_Å": 0.1, "the_cell's_moment_μB": 0, "highest_filled_orbital": {"eV": -0.1, "percent_on_the_guest": 2}, "lowest_empty_orbital": {"eV": 1.88, "percent_on_the_guest": 1}}}}, "DD-RSH-CAM": {"moments_and_shares": "Hirshfeld's and Voronoi's, in our DFT code", "nearest_atoms_of_the_replaced_atom_Å": {"Sb": [2.66, 2.66, 2.66, 2.66]}, "by_charge": {"-1": {"nearest_atoms_Å": {"Sb": [2.73, 2.73, 2.73, 2.74]}, "guest_off_its_site_Å": 0.01, "largest_move_of_a_host_atom_Å": 0.08, "the_cell's_moment_μB": 0, "highest_filled_orbital": {"eV": -0.09, "percent_on_the_guest": 2}, "lowest_empty_orbital": {"eV": 1.88, "percent_on_the_guest": 1}}}}}, "structure": {"host": {"relaxed_in": "r²SCAN+rVV10", "relaxed_by": "our DFT code", "cell": {"a": 4.338, "c": 6.129}, "sites": [["Ga", "1a", 0, 0, 0], ["Al", "1c", 0.5, 0.5, 0.5], ["Sb", "2g", 0, 0.5, 0.2487]], "starting_structure": "an ordered model of a disordered alloy, made by putting other elements into a structure from the Materials Project or the Crystallography Open Database and relaxing it with the learned potential PET-OMat"}, "defect_in_r²SCAN+rVV10": {"supercell_vectors_Å": [[-4.338, -8.677, -6.129], [4.338, -8.677, 6.129], [-8.677, 4.338, 6.129]], "the_16_nearest_atoms_from_the_guest_by_charge_Å": {"-1": [["Sb", 0.0, 2.23, 1.59], ["Sb", 0.0, -2.24, 1.58], ["Sb", -2.23, -0.02, -1.59], ["Sb", 2.24, 0.0, -1.59], ["Ga", -0.02, 4.32, 0.02], ["Ga", 0.01, -4.34, 0.03], ["Ga", 4.34, 0.01, -0.01], ["Ga", -4.35, -0.02, -0.05], ["Al", -2.21, 2.14, -3.08], ["Al", -2.17, 2.2, 3.08], ["Al", 2.19, 2.16, -3.09], ["Al", 2.15, -2.21, 3.08], ["Al", 2.2, -2.16, -3.09], ["Al", -2.17, -2.21, 3.08], ["Al", 2.16, 2.22, 3.09], ["Al", -2.22, -2.17, -3.09]]}}}, "notes": {"on all the methods": ["Charges from +1 to −1 were calculated, in a supercell of 48 atoms whose images lie 11.5 Å apart. There, at one mean-value k-point, away from Γ, VASP relaxed 13 defect structures with PBEsol, and then, with r²SCAN+rVV10, the best at each charge that the defect held. A relaxation stops, often at its first step in the second functional, once it is predicted to gain under 4 meV more in the first or 8 meV in the second (16 after its first step), and that gain is counted. One that runs out of steps may have up to 50 meV left. The size correction (after Kumagai and Oba) uses a static permittivity of 13.6. Of the structures in PBEsol, 4 began from random distortions, at a charge of −1. Where PBEsol left other forms near the best there, the lowest few were relaxed in r²SCAN+rVV10 too. That stage found no clearly lower state that is counted.", "Only the nearest neighbours are listed, so longer bonds may be left out.", "Every value leaves out spin–orbit coupling, which in r²SCAN+rVV10 narrows the host's gap by 0.21 eV (28%).", "The host was relaxed with its symmetry kept. On a coarser k-mesh that both codes took, VASP's gap with the supercell's PAW files differs from our DFT code's in HSE06 by +0.032 eV (+2.9%), and in DD-RSH-CAM by +0.132 eV (+11.2%). The conduction-band bottom is set by our DFT code's gap, so depths below it from VASP's cells would change by as much against VASP's own.", "DD-RSH-CAM's share of exact exchange comes from the electronic permittivity in r²SCAN, and wasn't made self-consistent. Fitted to the screening in the random-phase approximation on r²SCAN's bands, its inverse range is 1.15 Å⁻¹.", "The search can still miss a lower structure. In 91 settled defects of a random sample, twelve further random starting structures at each charge that they held lowered the least energy at some Fermi level by over 0.1 eV in 11, in r²SCAN's first supercell. The median of those falls was 0.4 eV (17% of the gap), and the largest 1.9 eV. Counting unstable charges too, 27 of 424 states fell by over 0.1 eV. This record's values include no such further random structures.", "To scale any error here, 0.1 eV is 9.1% of this crystal's gap in HSE06. The tests and other runs of ours that the methods' notes cite mostly used earlier builds of the programs."], "on r²SCAN+rVV10": ["Aligned by the mean electrostatic potential, HSE06's valence-band top lies 0.23 eV below r²SCAN+rVV10's, and its conduction-band bottom 0.13 eV above r²SCAN+rVV10's, whose gap is 0.73 eV with the supercell's settings. Unless it is said below, a deep level stays put while those edges move, so its depth changes by that edge's shift.", "With r²SCAN+rVV10, VASP also relaxed the states that are stable or nearly so in a larger supercell, of 96 atoms whose images lie 15.0 Å apart, and corrected them likewise. That changed their energies by 0.00 eV at −1. In that cell they and the perfect crystal were last relaxed with four k-points in place of one, which by itself changed their energies by up to 0.01 eV. The results include those changes, while the structures are the first cell's. Any other charge takes the change of the nearest one that was repeated. Counting from the valence-band top, the first cell alone gave (0/−1) shallow, about 0.022 eV from the valence-band top by a hydrogen-like model.", "The level (0/−1) is shallow: no deeper state of its hole was found by a search that began in PBEsol, and a hydrogen-like model with a calculated band mass of 0.3 free-electron masses binds it by roughly 0.022 eV.", "At a charge of −1, it has 4 Sb at 2.74 Å, where Ga had 4 Sb at 2.65 Å.", "These energies put the crystal 4 meV per atom above its competing phases of other formulas, which is within the functional's error, so it is taken as level with them, which narrows the chemical potentials' range or fixes them.", "With the Fermi level less than 0.16 eV below the conduction-band bottom its energy is below zero, so it would form until it had pushed the Fermi level back.", "The chemical potentials rest on energies at 0 K in r²SCAN+rVV10, by our DFT code, of the elements, the host and any competing phases, each relaxed within its symmetry and searched for lower magnetic states in small cells. Those phases were picked from lists of known and predicted crystals by earlier calculations and learned potentials' estimates, so one may have been missed. Unmeasured cells that seem to be only the host with a little of the guest weren't counted."], "on HSE06": ["Our DFT code then relaxed the perfect cell and two of the defect's structures in HSE06, on the same lattice but without dispersion forces. The perfect cell's atoms moved by up to 0.01 Å, which gained 0.00 eV, and the defect's structures were given the same moves beforehand. The valence-band top and the gap of 1.09 eV are HSE06's by our DFT code for the crystal's own cell, whose atoms were relaxed likewise, but on a k-mesh and with its symmetry kept. That hardly changed the gap.", "At each structure's end our DFT code searched for a lower electronic state, with the net spin free. The atoms were held in that search, so it can miss a state that is lower only once they have moved. For the states that count it found none more than 0.03 eV lower.", "With r²SCAN+rVV10, VASP also relaxed the states that are stable or nearly so in a larger supercell, of 96 atoms whose images lie 15.0 Å apart, and corrected them likewise. That changed their energies by 0.00 eV at −1. In that cell they and the perfect crystal were last relaxed with four k-points in place of one, which by itself changed their energies by up to 0.01 eV. HSE06 wasn't run in that cell, and its energies at those charges are given the same changes. Any other charge takes the change of the nearest one that was repeated.", "As the Fermi level rises through the gap, the defect's charge goes from 0 to −1. (0/−1) is shallow: no deeper state of its hole was found, and a hydrogen-like model with a calculated band mass of 0.3 free-electron masses binds it by roughly 0.022 eV. No positive state was found to be stable in the gap.", "Counting from the valence-band top, the study from r²SCAN+rVV10's energies, in the same gap, has (0/−1) shallow, about 0.022 eV from the valence-band top by a hydrogen-like model.", "At a charge of −1, it has 4 Sb at 2.74 Å, where Ga had 4 Sb at 2.65 Å.", "In HSE06 some of the charge is in a band at a charge of 0, so that state is left out.", "The defect's own relaxation in HSE06 gained 0.00 eV at −1.", "These further numbers aren't settled. A state at a charge of 0 isn't counted, since some of the charge is in a band. If it is counted, then by HSE06's own states, at 0 and −1, (0/−1) lies 0.10 eV above the valence-band top. The energy of so spread a hole depends on the cell. At its one k-point, the perfect crystal's highest filled level lies 0.19 eV below the valence-band top, and the hole gains up to 0.09 eV by exchange with itself.", "A shallow level's depth isn't the hybrid's own, since the model takes the mass and permittivity that the study in r²SCAN used."], "on DD-RSH-CAM": ["Our DFT code then relaxed the perfect cell and two of the defect's structures in DD-RSH-CAM, on the same lattice but without dispersion forces. The perfect cell's atoms moved by up to 0.02 Å, which gained 0.02 eV, and the defect's structures were given the same moves beforehand. The valence-band top and the gap of 1.16 eV are DD-RSH-CAM's by our DFT code for the crystal's own cell, whose atoms were relaxed likewise, but on a k-mesh and with its symmetry kept. That narrowed the gap by 0.01 eV. DD-RSH-CAM's share of exact exchange falls from 100% at short range to 8% at long range, which is the inverse of the crystal's electronic permittivity, and is half way between at 0.4 Å.", "At each structure's end our DFT code searched for a lower electronic state, with the net spin free. The atoms were held in that search, so it can miss a state that is lower only once they have moved. For the states that count it found none more than 0.03 eV lower.", "With r²SCAN+rVV10, VASP also relaxed the states that are stable or nearly so in a larger supercell, of 96 atoms whose images lie 15.0 Å apart, and corrected them likewise. That changed their energies by 0.00 eV at −1. In that cell they and the perfect crystal were last relaxed with four k-points in place of one, which by itself changed their energies by up to 0.01 eV. DD-RSH-CAM wasn't run in that cell, and its energies at those charges are given the same changes. Any other charge takes the change of the nearest one that was repeated.", "As the Fermi level rises through the gap, the defect's charge goes from 0 to −1. (0/−1) is shallow: no deeper state of its hole was found, and a hydrogen-like model with a calculated band mass of 0.3 free-electron masses binds it by roughly 0.022 eV. No positive state was found to be stable in the gap.", "Counting from the valence-band top, the study from r²SCAN+rVV10's energies, in HSE06's gap of 1.1 eV, has (0/−1) shallow, about 0.022 eV from the valence-band top by a hydrogen-like model.", "At a charge of −1, it has 4 Sb at 2.73 Å, where Ga had 4 Sb at 2.66 Å.", "In DD-RSH-CAM some of the charge is in a band at a charge of 0, so that state is left out.", "The defect's own relaxation in DD-RSH-CAM gained 0.00 eV at −1.", "These further numbers aren't settled. A state at a charge of 0 isn't counted, since some of the charge is in a band. If it is counted, then by DD-RSH-CAM's own states, at 0 and −1, (0/−1) lies 0.16 eV above the valence-band top. The energy of so spread a hole depends on the cell. At its one k-point, the perfect crystal's highest filled level lies 0.19 eV below the valence-band top, and the hole gains up to 0.14 eV by exchange with itself.", "A shallow level's depth isn't the hybrid's own, since the model takes the mass and permittivity that the study in r²SCAN used."]}, "run_times": ["HSE06 single point, with a search for lower states, in our DFT code (48 atoms): 128 s on 8 vCPUs (AMD EPYC).", "HSE06 relaxation, with a search for lower states, in our DFT code, 3 runs (48 atoms): 73 to 195 s each on 8 vCPUs (AMD EPYC).", "HSE06 band edges of the host in our DFT code (4 atoms): 7 s on 16 vCPUs (AMD EPYC).", "HSE06 relaxation of the host's own cell in our DFT code (4 atoms): 20 s on 8 vCPUs (Intel Xeon).", "HSE06 band edges of the host in our DFT code (4 atoms): 28 s on 8 vCPUs (Intel Xeon).", "DD-RSH-CAM single point, with a search for lower states, in our DFT code (48 atoms): 149 s on 8 vCPUs (AMD EPYC).", "DD-RSH-CAM relaxation, with a search for lower states, in our DFT code, 3 runs (48 atoms): 109 to 354 s each on 8 vCPUs (AMD EPYC).", "DD-RSH-CAM band edges of the host in our DFT code (4 atoms): 7 s on 16 vCPUs (AMD EPYC).", "DD-RSH-CAM relaxation of the host's own cell in our DFT code (4 atoms): 11 s on 8 vCPUs (AMD EPYC).", "DD-RSH-CAM band edges of the host in our DFT code (4 atoms): 43 s on 8 vCPUs (Intel Xeon).", "HSE06 single point of a reference in our DFT code, 2 runs (2 to 4 atoms): 17 to 23 s each on 8 vCPUs (AMD EPYC).", "r²SCAN+rVV10 single point, with a search for lower states, in our DFT code, 2 runs (48 atoms): 36 to 51 s each on 8 vCPUs (AMD EPYC, Intel Xeon).", "r²SCAN+rVV10 single point of a reference in our DFT code, 2 runs (2 to 4 atoms): 5 to 6 s each on 8 vCPUs (AMD EPYC, Intel Xeon)."]}